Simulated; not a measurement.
{"formula": "Ti3CrIn2C2", "space_group": "P3m1", "property": "magnetic ordering temperature, exchange couplings and magnons", "method": {"name": "r²SCAN linear response, with a classical Monte Carlo", "program": "The DFT code and UppASD 6.0.2"}, "notes": ["The spins are turned slightly, with all the electrons free to relax, and the energy is mapped on E = −Σ J e·e over pairs of unit vectors, so a positive J favours parallel spins.", "The model leaves out anisotropy, which can hold a collinear order against a small gain.", "The Curie–Weiss temperature is much rougher than an ordering temperature, and can have the wrong sign where couplings compete.", "A coupling's neighbours are the number of such pairs that an atom of its first site has, on average.", "An element's sites are numbered as they come in the structure.", "The remaining notes are on the crystal's structure and ground state.", "r²SCAN puts the magnetic metals Cr, Fe and Co too low in energy beside many of their compounds, so one that has been made can seem unstable, most of all where that element is among its competing phases.", "r²SCAN can give a metal moments that are too large, or that the real one lacks, and can choose the wrong order."], "caution": "Some of these results are doubtful; see the notes after them.", "structure": {"cell": {"a": 3.117, "c": 13.912}, "sites": [["Ti", "1a", 0, 0, 0], ["Ti", "1a", 0, 0, 0.3483], ["Ti", "1b", "1/3", "2/3", 0.5084], ["Cr", "1b", "1/3", "2/3", 0.8507], ["In", "1a", 0, 0, 0.6832], ["In", "1b", "1/3", "2/3", 0.174], ["C", "1c", "2/3", "1/3", 0.4282], ["C", "1c", "2/3", "1/3", 0.9176]], "relaxed_in": "r²SCAN", "starting_structure": "a calculated one from the Open Quantum Materials Database"}, "values": {"curie_temperature_K": null, "mean_field_temperature_K": 776, "curie_weiss_temperature_K": 772, "model_keeps_the_order": false, "magnon_bandwidth_meV": null, "mean_spins_with_what_they_induce_μB": {"Cr": 1.93}, "chief_couplings": [{"pair": "Cr–Cr", "distance_Å": 3.12, "neighbours": 6, "J_meV": 29.1}, {"pair": "Cr–Cr", "distance_Å": 5.4, "neighbours": 6, "J_meV": 7.2}, {"pair": "Cr–Cr", "distance_Å": 6.23, "neighbours": 6, "J_meV": -3.7}, {"pair": "Cr–Cr", "distance_Å": 16.17, "neighbours": 12, "J_meV": -0.03}, {"pair": "Cr–Cr", "distance_Å": 16.17, "neighbours": 12, "J_meV": 0.0}]}, "ground_state": {"method": "r²SCAN", "program": "dft", "energy_above_hull_meV_per_atom": 70, "magnetic_order": "ferromagnetic", "kind_of_order_is_decided_in_this_method": false}, "notes_on_the_results": {"notes": ["In this calculation it is a metal. The moment on Ti1 (0.22 μB) counts as induced, and not as a spin. Induced moments are by Hirshfeld's partitioning.", "All of one atom's couplings add up to: Cr +199 meV. The model fades them out between 12 and 24 Å, and each sum is of the faded ones, though the chief couplings are given whole.", "Cooled in UppASD, the model ends in another collinear order, 0.54 meV per spin below this order. That gain is 0.5% of the cooled state's energy. In that state the Cr–Cr pairs at 13.91 Å that are parallel in this order have a mean cosine of −1.00, and the Cr–Cr pairs at 16.17 Å that are parallel in this order have a mean cosine of −1.00.", "In a classical Monte Carlo (UppASD) the cooled state orders at 424 K, against 776 K in mean field. Since that state isn't the collinear order that was calculated, only the mean-field figure, which is nearly the same for both, is given as a value. In one direction its order has next to no stiffness, since its layers or chains are hardly coupled or since couplings cancel, and a lone layer or chain of such spins never quite orders. So the Monte Carlo's figure is only an estimate: the temperature at which the order spreads across the finite sample that was simulated, or across one of its layers. Whether and where the real crystal orders would depend on its anisotropy and on quantum fluctuations, which are left out.", "The response is on a k-mesh of 972 points, with a smearing of 0.1 eV.", "A metal's distant couplings converge slowly. In our test on 142 metals of up to 16 atoms, by the force theorem, a k-mesh 1.5 times as fine, with the couplings faded out by 36 Å, changed the mean-field temperature by a median 1%. It changed those stiffnesses and magnon speeds that we would give as values by a median 3%, and one in ten by over 14%, and it reversed the order's stability against small turns in 9 of the metals.", "The remaining notes are on the crystal's structure and ground state.", "The magnetic order is undecided, since the lowest states are too close to rank with confidence."]}, "run_times": {"this_property": ["r²SCAN single point (8 atoms, 162 k-points, spin-polarised, light settings): 9 s on 4 vCPUs (Intel Xeon).", "r²SCAN single point with exchange couplings (8 atoms, 972 k-points, spin-polarised): 6.5 min on 8 vCPUs (Intel Xeon).", "UppASD, classical Heisenberg Monte Carlo temperature scan with the model's ground state (1 spin and 256 couplings per cell, supercells of some thousands of spins): 8.0 min on 2 vCPUs (AMD EPYC).", "Together these used 68 vCPU-minutes."]}}